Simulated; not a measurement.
{"formula": "YAl", "space_group": "Cmcm", "property": "magnetic ordering temperature, exchange couplings and magnons", "method": {"name": "r²SCAN linear response, with a classical Monte Carlo", "program": "The DFT code and UppASD 6.0.2"}, "notes": ["The spins are turned slightly, with all the electrons free to relax, and the energy is mapped on E = −Σ J e·e over pairs of unit vectors, so a positive J favours parallel spins.", "The Curie–Weiss temperature is much rougher than an ordering temperature, and can have the wrong sign where couplings compete.", "A coupling's neighbours are the number of such pairs that an atom of its first site has, on average."], "caution": "Some of these results are doubtful; see the notes after them.", "values": {"curie_temperature_K": 72, "mean_field_temperature_K": 81, "curie_weiss_temperature_K": 81, "model_keeps_the_order": true, "magnon_bandwidth_meV": 192, "mean_spins_with_what_they_induce_μB": {"Y": 0.29}, "chief_couplings": [{"pair": "Y–Y", "distance_Å": 3.77, "neighbours": 2, "J_meV": 0.49}, {"pair": "Y–Y", "distance_Å": 3.89, "neighbours": 4, "J_meV": 1.8}, {"pair": "Y–Y", "distance_Å": 4.19, "neighbours": 2, "J_meV": 0.58}, {"pair": "Y–Y", "distance_Å": 4.37, "neighbours": 2, "J_meV": 1.14}, {"pair": "Y–Y", "distance_Å": 5.99, "neighbours": 4, "J_meV": 0.44}, {"pair": "Y–Y", "distance_Å": 7.03, "neighbours": 2, "J_meV": 0.42}, {"pair": "Y–Y", "distance_Å": 7.09, "neighbours": 4, "J_meV": 0.39}]}, "structure": {"cell": {"a": 4.372, "b": 11.16, "c": 4.193}, "sites": [["Y", "4c", 0, 0.1407, 0.25], ["Al", "4c", 0, 0.4287, 0.25]], "relaxed_in": "r²SCAN", "starting_structure": "a calculated one from the Materials Project"}, "ground_state": {"method": "r²SCAN", "program": "dft", "energy_above_hull_meV_per_atom": 9, "magnetic_order": "ferromagnetic"}, "notes_on_the_results": {"notes": ["No d or f shell in it has a moment of over 0.25 μB, so the model takes the atoms with the largest moments for its spins. Such moments needn't act as rigid spins, so its temperatures may be far off.", "In this calculation it is a metal.", "All of one atom's couplings add up to: Y +21.1 meV. The model fades them out between 12 and 24 Å, and each sum is of the faded ones, though the chief couplings are given whole. Couplings that aren't listed change these sums markedly.", "In the model this order is stable against every small turn, so no spiral, canting or other order lies lower.", "Moments this small change their size as they turn, which the model leaves out, so the temperatures may be wrong by a factor of two or more.", "The magnons are from linear spin-wave theory without anisotropy, and the stiffness D of ħω = Dq² is 701 meV Å², the geometric mean of three principal values that run from 480 to 1300. That is an exchange stiffness A of 1.6 pJ/m. But the long waves depend too much on distant couplings for that to be given as a value. The higher magnons would be broadened by the electrons' spin flips. The model holds these small moments at a fixed size, so its magnons may be far off.", "The response is on a k-mesh of 864 points, with a smearing of 0.1 eV.", "A metal's distant couplings converge slowly. In our test on 142 metals of up to 16 atoms, by the force theorem, a k-mesh 1.5 times as fine, with the couplings faded out by 36 Å, changed the mean-field temperature by a median 1%. It changed those stiffnesses and magnon speeds that we would give as values by a median 3%, and one in ten by over 14%, and it reversed the order's stability against small turns in 9 of the metals.", "The remaining notes are on the crystal's structure and ground state.", "The crystal lies 9 meV per atom above another structure of this formula, one built by analogy with a form of TbAl, in space group Pbcm.", "DFT often gives a metal weak moments that the real one lacks, so this one's may not be real."]}, "run_times": {"this_property": ["r²SCAN single point (4 atoms, 160 k-points, spin-polarised, light settings): 8 s on 4 vCPUs (Intel Xeon).", "r²SCAN single point with exchange couplings (4 atoms, 864 k-points, spin-polarised): 13 min on 4 vCPUs (Intel Xeon).", "UppASD, classical Heisenberg Monte Carlo temperature scan with the model's ground state and spin waves (2 spins and 1,102 couplings per cell, supercells of some thousands of spins): 6.2 min on 2 vCPUs (Intel Xeon).", "Together these used 65 vCPU-minutes."]}}